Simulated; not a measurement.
{"material": "amorphous SiO₂/largely crystalline HfO₂ with an oxide layer of Ca", "family": "dipole layers between amorphous silica and largely crystalline hafnia", "design": {"dopant": "Ca", "codopant": null, "share": 50}, "added_cations_1e14_per_cm2": {"Ca": 7.26}, "method": "Learned potentials made this structure. NEP89 quenched the two films, and PET-MAD relaxed them, and then, with every mass set to 25 u, melted the middle of the stack at 5000 K, held it at 3200 K for 4.5 ps, cooled it to 1400 K in 9 ps and then to 100 K, and relaxed it. r²SCAN at 500 eV (PAW, Γ point, dipole correction) then relaxed it for up to 12 steps, towards 0.12 eV/Å. Atoms tagged 0 stayed where the potentials put them, and those tagged 2 moved as one body. The undoped stacks' and crystalline oxides' values were calculated beforehand in the DFT code, with the same PAW files. A threshold shift is the vacuum step of a blank, which is the same stack with a layer of HfO₂, less this stack's.", "check_against_measurements": "This method missed its check: for six elements, differences between mean shifts were 0.32 V off, where 0.25 was allowed and predicting no change gives 0.44. That supports a large change's direction, and not its size. The other quantities are unchecked. No measured shift was compared for Ca.", "limits": "There is no silicon channel, gate metal or fixed charge, and the layer was put at the interface by hand. The potentials have no explicit long-range electrostatics. PET-MAD's energies favour large dipoles more than r²SCAN's do, so it probably exaggerates differences between layers. The slab's free faces can set its gap. The melt's height is fixed by an assumed volume for each oxide, which the added thickness mostly repeats.", "note": "This is one small glass. Its step scatters from glass to glass by 0.6 to 1.2 V, depending on the layer, so only the mean of many is a prediction. A state's shares are as the DFT code divides it among the atoms, and another division would give other shares.", "zero_of_the_shifts": "The blank only adds HfO₂ to HfO₂, which should shift nothing, yet its vacuum step lies 0.26 ± 0.05 V from that of the stack with no layer, for an unknown cause. So the zero of these shifts is unsure by about that much, and those from the blank were mostly more negative than the measured ones.", "threshold_shift_of_all_cells_V": {"mean": -0.842, "standard_error": 0.079, "cells": 128, "mean_from_the_stack_with_no_layer": -0.578}, "r2SCAN": {"vacuum_step_hafnia_less_silica_eV": -0.694, "slab_gap_eV": 3.783, "highest_filled_state_shares": {"O": 0.95, "Si": 0.02, "Hf": 0.01, "Ca": 0.02}, "lowest_empty_state_shares": {"O": 0.44, "Si": 0.01, "Hf": 0.5, "Ca": 0.05}, "threshold_shift_V": -0.946, "largest_force_left_eV_per_angstrom": 0.442, "dopants": {"Ca": {"effective_coordination_number": 4.78, "oxygen_bond_angstrom": 2.313, "share_of_its_oxygens_on_Si": 0.42, "share_of_its_oxygens_on_Hf": 0.73}}, "Si_O_Si_bridges": 43, "oxygens_on_one_Si": 10, "O_O_bonds": 0}, "HSE06_on_that_structure": {"vacuum_step_hafnia_less_silica_eV": -0.789, "slab_gap_eV": 4.74}, "structure_from_the_learned_potentials": {"cell_angstrom": [10.5, 10.5, 29.0], "elements": "O O Si O Si O Si O O O O Si O Si O O Si O O O O O O Si O O O O Si O O O Si Si Si O O Si O O Si O Si O O Si Si O O Si O Si Si O Si Si O O O O O O O O O O O Si O O Si Si O O Hf Hf O O O Hf Hf O O O O Hf Hf O Hf O Hf Hf O O O O O O O Hf Hf O O O O O O O O O Hf Hf O O O Hf Hf O O Hf O Hf O O O O Hf O Hf Hf O Hf Hf O O O O O Hf O Hf O O O O O Ca Ca Ca Ca Ca O Ca O O O Ca Ca O O", "tags": "0000110011101101010100000011000010000101101100111010111101000110010010101112212211121221222121112122111121111221121212222122211122211222121212211111111111111111", "positions_angstrom": [[2.664, 7.051, 7.638], [5.564, 3.476, 8.109], [6.219, 0.589, 7.139], [2.446, 10.055, 9.049], [4.404, 4.108, 12.033], [6.513, 2.01, 10.744], [6.163, 3.412, 6.608], [1.375, 8.033, 5.605], [5.364, 8.299, 11.736], [6.769, 6.644, 10.267], [7.423, 8.948, 13.138], [8.824, 4.387, 7.426], [5.003, 5.617, 11.918], [0.065, 1.403, 10.83], [7.292, 1.156, 8.251], [2.449, 6.663, 13.706], [5.41, 6.345, 6.115], [4.074, 7.094, 9.968], [6.736, 7.254, 5.806], [0.275, 10.367, 10.272], [0.376, 8.959, 7.856], [8.032, 5.595, 8.106], [9.531, 3.603, 8.667], [0.558, 3.048, 8.689], [3.46, 4.846, 8.687], [6.916, 9.828, 6.404], [0.946, 5.86, 11.586], [8.989, 1.5, 10.384], [0.179, 8.973, 6.258], [4.008, 6.889, 5.421], [3.392, 2.081, 8.709], [5.607, 4.732, 5.791], [1.764, 5.414, 12.97], [7.649, 8.38, 6.596], [3.836, 6.4, 8.564], [9.908, 4.815, 6.286], [5.872, 1.86, 6.142], [6.35, 9.525, 12.066], [5.21, 6.528, 7.714], [1.203, 7.972, 10.092], [6.995, 5.104, 15.413], [7.77, 8.082, 8.207], [5.312, 6.885, 10.983], [9.311, 6.834, 10.187], [9.162, 8.438, 5.959], [3.307, 0.58, 8.087], [7.994, 6.805, 9.195], [0.253, 1.335, 12.412], [0.637, 4.628, 13.862], [0.934, 4.253, 6.18], [2.905, 4.23, 12.673], [4.21, 3.451, 8.973], [7.502, 1.04, 9.914], [6.1, 3.85, 16.043], [1.044, 9.342, 9.274], [6.263, 1.8, 12.374], [0.987, 2.714, 5.559], [4.366, 3.486, 10.561], [1.383, 4.032, 7.71], [1.86, 5.415, 5.547], [4.829, 0.07, 7.835], [0.92, 2.649, 10.208], [7.29, 10.052, 10.715], [2.594, 0.757, 6.632], [7.766, 3.491, 6.627], [7.616, 1.614, 13.214], [0.278, 0.039, 5.751], [2.464, 6.873, 6.018], [5.482, 0.334, 12.465], [0.528, 1.597, 7.94], [0.189, 7.208, 11.08], [1.073, 1.298, 6.41], [0.934, 3.476, 16.194], [4.743, 1.816, 17.846], [8.75, 5.246, 19.464], [2.431, 8.693, 23.158], [0.96, 8.696, 21.765], [2.354, 3.679, 19.209], [8.931, 8.704, 21.558], [2.433, 1.691, 23.158], [8.564, 8.778, 19.456], [10.012, 10.457, 19.852], [6.956, 8.712, 17.984], [1.285, 10.444, 23.579], [9.827, 1.714, 17.8], [2.432, 5.189, 23.156], [10.349, 3.442, 22.043], [1.45, 6.548, 16.188], [7.686, 5.194, 23.142], [3.73, 6.942, 23.528], [5.095, 6.943, 22.053], [3.506, 1.801, 19.375], [3.729, 10.442, 23.533], [7.548, 3.458, 19.735], [7.416, 0.057, 19.565], [0.648, 10.483, 15.635], [8.932, 1.693, 21.56], [7.261, 1.888, 17.806], [0.964, 5.192, 21.76], [5.093, 10.443, 22.055], [3.533, 5.252, 19.537], [6.702, 0.022, 16.045], [4.456, 10.404, 19.645], [4.894, 6.933, 19.942], [3.677, 8.697, 21.572], [7.555, 6.974, 19.672], [9.975, 6.986, 19.964], [10.157, 5.093, 17.891], [4.824, 3.441, 19.905], [6.207, 8.694, 21.759], [5.096, 3.442, 22.052], [0.695, 3.21, 18.146], [10.086, 3.396, 19.91], [6.209, 1.691, 21.766], [9.485, 7.023, 14.97], [10.35, 6.943, 22.041], [3.478, 8.526, 19.288], [8.982, 6.946, 23.511], [6.539, 10.441, 23.577], [7.684, 8.694, 23.144], [8.935, 5.195, 21.558], [6.105, 6.873, 18.191], [1.285, 3.443, 23.579], [8.98, 10.446, 23.521], [3.681, 1.69, 21.572], [2.367, 6.802, 19.467], [0.474, 10.454, 17.637], [1.846, 1.401, 18.336], [7.687, 1.692, 23.148], [10.347, 10.446, 22.045], [3.729, 3.439, 23.528], [6.133, 0.173, 17.894], [8.62, 1.723, 19.468], [6.209, 5.194, 21.758], [6.54, 3.447, 23.574], [1.288, 6.94, 23.574], [4.631, 5.234, 17.866], [8.98, 3.445, 23.514], [10.392, 5.273, 15.707], [3.681, 5.189, 21.572], [6.096, 3.548, 18.172], [0.963, 1.694, 21.763], [6.541, 6.945, 23.572], [1.891, 9.202, 18.323], [10.204, 8.101, 12.337], [6.495, 6.576, 16.098], [8.303, 6.724, 13.013], [0.688, 7.227, 18.159], [7.82, 8.544, 15.845], [1.029, 2.206, 14.369], [3.693, 6.403, 15.89], [6.856, 5.388, 13.854], [9.13, 10.218, 12.47], [5.265, 3.004, 12.877], [8.522, 4.457, 15.625], [9.602, 8.889, 17.685], [0.897, 8.168, 14.599], [7.473, 2.082, 15.461], [4.387, 8.037, 17.592], [7.291, 5.184, 18.037]]}, "structure_after_r2SCAN": {"cell_angstrom": [10.5, 10.5, 29.0], "elements": "O O Si O Si O Si O O O O Si O Si O O Si O O O O O O Si O O O O Si O O O Si Si Si O O Si O O Si O Si O O Si Si O O Si O Si Si O Si Si O O O O O O O O O O O Si O O Si Si O O Hf Hf O O O Hf Hf O O O O Hf Hf O Hf O Hf Hf O O O O O O O Hf Hf O O O O O O O O O Hf Hf O O O Hf Hf O O Hf O Hf O O O O Hf O Hf Hf O Hf Hf O O O O O Hf O Hf O O O O O Ca Ca Ca Ca Ca O Ca O O O Ca Ca O O", "tags": "0000110011101101010100000011000010000101101100111010111101000110010010101112212211121221222121112122111121111221121212222122211122211222121212211111111111111111", "positions_angstrom": [[2.664, 7.051, 7.638], [5.564, 3.476, 8.109], [6.219, 0.589, 7.139], [2.446, 10.055, 9.049], [4.352, 4.1, 12.009], [6.525, 2.044, 10.751], [6.163, 3.412, 6.608], [1.375, 8.033, 5.605], [5.438, 8.28, 11.796], [6.755, 6.625, 10.275], [7.516, 9.045, 13.068], [8.824, 4.387, 7.426], [4.82, 5.631, 11.815], [-0.015, 1.364, 10.82], [7.292, 1.156, 8.251], [2.368, 6.713, 13.539], [5.41, 6.345, 6.115], [4.093, 7.183, 9.921], [6.736, 7.254, 5.806], [0.263, 10.369, 10.255], [0.376, 8.959, 7.856], [8.032, 5.595, 8.106], [9.531, 3.603, 8.667], [0.558, 3.048, 8.689], [3.46, 4.846, 8.687], [6.916, 9.828, 6.404], [1.039, 5.808, 11.323], [8.952, 1.525, 10.331], [0.179, 8.973, 6.258], [4.008, 6.889, 5.421], [3.392, 2.081, 8.709], [5.607, 4.732, 5.791], [1.704, 5.48, 12.788], [7.649, 8.38, 6.596], [3.836, 6.4, 8.564], [9.908, 4.815, 6.286], [5.872, 1.86, 6.142], [6.416, 9.564, 12.0], [5.21, 6.528, 7.714], [1.204, 7.983, 10.051], [6.617, 5.09, 15.122], [7.77, 8.082, 8.207], [5.286, 6.916, 10.974], [9.293, 6.82, 10.16], [9.162, 8.438, 5.959], [3.307, 0.58, 8.087], [7.974, 6.802, 9.188], [0.214, 1.377, 12.401], [0.487, 4.76, 13.608], [0.934, 4.253, 6.18], [2.831, 4.208, 12.681], [4.21, 3.451, 8.973], [7.475, 1.033, 9.906], [5.685, 3.839, 15.71], [1.035, 9.362, 9.27], [6.254, 1.828, 12.368], [0.987, 2.714, 5.559], [4.307, 3.438, 10.562], [1.383, 4.032, 7.71], [1.86, 5.415, 5.547], [4.829, 0.07, 7.835], [0.883, 2.613, 10.209], [7.169, 10.044, 10.579], [2.594, 0.757, 6.632], [7.766, 3.491, 6.627], [7.595, 1.702, 13.241], [0.278, 0.039, 5.751], [2.464, 6.873, 6.018], [5.518, 0.346, 12.454], [0.528, 1.597, 7.94], [0.2, 7.182, 11.004], [1.073, 1.298, 6.41], [0.438, 3.322, 15.839], [4.158, 1.734, 17.478], [8.198, 5.171, 19.134], [1.804, 8.626, 22.824], [0.334, 8.628, 21.431], [1.785, 3.606, 18.818], [8.304, 8.637, 21.223], [1.806, 1.624, 22.824], [7.958, 8.694, 19.155], [9.419, 10.4, 19.489], [6.406, 8.637, 17.681], [0.658, 10.377, 23.245], [9.195, 1.644, 17.403], [1.805, 5.122, 22.822], [9.722, 3.375, 21.708], [1.112, 6.382, 15.976], [7.058, 5.127, 22.808], [3.103, 6.874, 23.194], [4.468, 6.876, 21.718], [2.934, 1.724, 19.016], [3.102, 10.375, 23.199], [6.95, 3.417, 19.432], [6.823, -0.004, 19.236], [-0.287, 10.114, 15.331], [8.305, 1.626, 21.226], [6.66, 1.859, 17.556], [0.337, 5.124, 21.425], [4.466, 10.376, 21.721], [2.929, 5.192, 19.196], [6.411, -0.012, 15.791], [3.857, 10.346, 19.344], [4.302, 6.871, 19.608], [3.05, 8.63, 21.238], [6.964, 6.893, 19.402], [9.384, 6.909, 19.628], [9.668, 5.004, 17.572], [4.22, 3.376, 19.561], [5.58, 8.627, 21.425], [4.469, 3.375, 21.718], [0.132, 3.097, 17.804], [9.501, 3.3, 19.557], [5.582, 1.624, 21.432], [9.161, 6.956, 14.818], [9.723, 6.876, 21.707], [2.902, 8.477, 18.962], [8.355, 6.879, 23.176], [5.912, 10.374, 23.243], [7.057, 8.627, 22.81], [8.308, 5.128, 21.223], [5.568, 6.819, 17.911], [0.658, 3.376, 23.245], [8.353, 10.379, 23.186], [3.054, 1.623, 21.238], [1.791, 6.761, 19.193], [-0.172, 10.331, 17.374], [1.24, 1.3, 18.016], [7.06, 1.625, 22.814], [9.72, 10.379, 21.711], [3.102, 3.371, 23.194], [5.6, 0.1, 17.534], [8.016, 1.672, 19.151], [5.582, 5.127, 21.424], [5.913, 3.379, 23.239], [0.66, 6.873, 23.239], [4.088, 5.181, 17.548], [8.353, 3.378, 23.179], [10.013, 5.209, 15.45], [3.054, 5.122, 21.238], [5.518, 3.522, 17.848], [0.336, 1.627, 21.429], [5.914, 6.878, 23.238], [1.323, 9.118, 17.939], [10.247, 7.952, 12.335], [5.99, 6.526, 15.804], [8.192, 6.787, 12.754], [0.142, 7.135, 17.857], [7.436, 8.453, 15.592], [1.206, 2.688, 13.885], [3.391, 6.409, 15.62], [6.687, 5.485, 13.579], [9.224, 10.494, 13.322], [5.212, 3.008, 12.849], [8.125, 4.41, 15.402], [9.027, 8.745, 17.431], [0.613, 8.055, 14.468], [7.378, 2.149, 15.46], [3.875, 8.036, 17.285], [6.762, 5.131, 17.727]]}, "run_times": ["melt and quench of 2 cells with the learned potential PET-MAD, 64 runs (160 atoms): 2,224 to 5,007 s each on 4 vCPUs (AMD EPYC, Intel Xeon).", "r²SCAN relaxation, 128 runs (160 atoms): 94 to 841 s each on 16 vCPUs (AMD EPYC, Intel Xeon).", "HSE06 single point, 4 runs (160 atoms): 440 to 697 s each on 16 vCPUs (AMD EPYC, Intel Xeon)."]}